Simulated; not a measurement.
{"material": "amorphous Hf₂Si₂O₅N₂", "defect": "Ag in place of Si", "method": "These results are calculated by density functional theory, in the hybrid HSE06 unless a key names another functional. The film is modelled by 6 periodic cells, with no surface, which were chosen from 12 for a low energy, a wide gap and few dangling bonds. First the learned potential PET-MAD-S 1.6 quenched them from the melt at about 70 K/ps, with springs to keep hot anions from pairing. r²SCAN then aged each by keeping whichever of over 100 local disturbances lowered it, and r²SCAN+rVV10 relaxed it to zero stress. Plain r²SCAN then relaxed its atoms once more. Each site is a random Si atom of a cell. The film only relaxes about the defect, and isn't melted or annealed with it, so an impurity that was there during growth may be bonded otherwise. Our plane-wave PAW DFT code relaxed each charge at fixed volume and spin, first in r²SCAN (500 eV) from distorted starts and from the neighbouring charges' structures, and then in HSE06 (450 eV) from the best of those, at Γ. Spin–orbit coupling and zero-point motion are left out. Charged cells have Kumagai and Oba's correction, and vertical levels that of Gake et al., both in our own code, with the film's dielectric constants from perturbation theory in r²SCAN, at Γ in one to three of its cells.", "known_error": "In our tests, mostly on vacancies, H and main-group guests in oxides and nitrides, a site's thermodynamic level in HSE06 moved by 0.05 eV in VASP at the same structures (root mean square), by 0.2 in a cell four times as large, and by 0.2 with 60% more starts, which moved a mean of six sites by 0.1. Most hardly moved, and a few by 1 eV or more. Those starts moved HSE06's vertical levels by 0.4 eV, and formation energies in both HSE06 and r²SCAN by 0.2, apart from two sites in Si₃N₄. Where we compared them, HSE06's gaps of such cells lay from about 1.5 eV under measured ones (SiO₂ and AlN) to about 1 over (Nb₂O₅), so whether a level near an edge is in a real film's gap isn't settled.", "check_against_measurements": "We found no measured level of an identified defect in an amorphous nitride. In HSE06, eleven vertical levels in amorphous oxides were 0.9 eV from measured absorption, photoemission and detrapping energies (root mean square), which misses our bar of 0.6, though an absorption also has the attraction that these leave out. The error in a change was 1.2 eV, against 2.1 for predicting none. HSE06's thermodynamic levels in two silicate glasses failed against redox potentials in melts: under 80% of pairs were in order, and changes were worse than predicting none. A melt compensates each charge and these cells don't, and the errors follow the defect's charge, by about 1 eV for each unit.", "definitions": "A level is the Fermi level at which two relaxed charges are equal in energy, whatever barrier lies between them. A vertical level keeps the atoms of its first charge, and has no attraction between electron and hole. Each method's edges are its own highest filled and lowest empty levels of the same cell with nothing added. They can be tail states, and they and the film's own traps can lie on the miscoordinated atoms that a fast quench leaves. U is the level at which a charge gains an electron less that at which it loses one. It is given only at sites where every carrier is on or beside the defect, and the spin on the Ag changes in both steps with no bond between anions made or broken, so its mean needn't be the difference of the mean levels. A carrier counts as spread if under about half of it lies in a sphere of 15 atoms' volume. So small a cell can't hold a shallow, hydrogen-like state. A state with no unpaired electron is spin-restricted. Each method has its own state of each charge, which is the lowest that it found, except that one with a spread carrier has to be 0.7 eV lower to count, and one with a carrier trapped elsewhere 0.5 eV. Charges that weren't tried can be lower, as the film itself can trap further carriers. A bond is any contact within 0.45 Å of the covalent radii's sum that no third atom bridges at over 80°. Formation energies have the Fermi level at the method's own valence edge, and exchange atoms with fcc Ag and Si. They leave out what the glass itself gained, where undoing the defect shows a gain. If the Ag held all the change, its formal valence would be the charge plus 4. An atom's spin or share is that in its Voronoi cell.", "charges_tried": ["0", "−1", "−2", "−3"], "site": "2 of 6", "place_angstrom": [3.57, 9.97, 3.29], "bonds_of_the_Si_that_was_there_in_r2scan": "O at 1.67, N at 1.68, N at 1.70, N at 1.78 Å", "the_host_cells_atoms_by_number_of_bonds_in_r2scan": {"Hf": {"5": 5, "6": 8, "7": 7}, "N": {"3": 13, "4": 7}, "O": {"2": 19, "3": 27, "4": 4}, "Si": {"4": 20}}, "structure_before_relaxing_made_from_the_r2scan_host": {"lattice_angstrom": [[11.455, 0.449, -0.121], [0.453, 11.034, -0.232], [-0.119, -0.224, 11.105]], "positions_angstrom": {"Hf1": [3.42, 9.98, 8.93], "Hf2": [8.61, 2.33, 2.65], "Hf3": [7.91, 3.06, 6.14], "Hf4": [0.25, 1.92, 4.17], "Hf5": [-0.2, 7.0, 1.95], "Hf6": [10.84, 3.93, 0.81], "Hf7": [9.55, 0.52, 7.88], "Hf8": [0.76, 9.98, 2.59], "Hf9": [3.11, 8.39, 0.63], "Hf10": [9.37, 10.28, 3.95], "Hf11": [5.69, 11.09, 10.83], "Hf12": [2.98, 0.39, 5.94], "Hf13": [1.41, 6.32, 4.52], "Hf14": [5.5, 1.24, 3.21], "Hf15": [6.29, 0.53, 7.94], "Hf16": [3.27, 5.1, 10.76], "Hf17": [2.29, 0.94, 0.86], "Hf18": [9.76, 4.88, 4.41], "Hf19": [0.36, 7.86, 10.0], "Hf20": [6.05, 4.34, 3.21], "N21": [8.46, 10.96, 8.68], "N22": [3.08, 7.4, 5.21], "N23": [2.16, 9.98, 4.39], "N24": [2.19, 0.65, 9.81], "N25": [6.29, 5.25, 1.44], "N26": [8.78, 5.88, 8.66], "N27": [7.44, 10.06, -0.13], "N28": [10.71, 1.06, 9.57], "N29": [4.09, 0.1, 4.29], "N30": [2.78, 10.25, 1.85], "N31": [2.93, 9.82, 6.92], "N32": [2.13, 4.4, 4.07], "N33": [8.01, 3.86, 4.06], "N34": [10.63, 3.36, 5.56], "N35": [4.58, 7.02, 0.16], "N36": [9.26, 3.08, 7.87], "N37": [-0.98, 0.41, 3.71], "N38": [7.49, 3.8, 10.07], "N39": [7.73, 6.61, -0.03], "N40": [6.3, 3.1, 7.65], "O41": [0.54, 2.04, 8.01], "O42": [11.2, 4.92, 7.79], "O43": [0.82, 2.33, 11.0], "O44": [6.53, 8.11, 1.75], "O45": [3.91, 3.89, 6.26], "O46": [6.66, 2.59, 2.12], "O47": [4.42, 1.39, 6.95], "O48": [11.1, 9.52, 8.19], "O49": [9.49, 1.88, 0.83], "O50": [5.96, 2.63, 5.14], "O51": [1.79, 2.24, 2.57], "O52": [4.78, 4.09, 9.86], "O53": [4.21, 9.72, 10.9], "O54": [8.69, 5.34, 6.08], "O55": [2.98, 4.32, 1.33], "O56": [10.85, 6.48, 3.82], "O57": [11.58, 5.56, 1.39], "O58": [7.63, 0.85, 3.7], "O59": [8.05, 1.13, 6.52], "O60": [10.55, 3.53, 2.95], "O61": [0.82, 8.05, 5.99], "O62": [8.17, 8.98, 4.8], "O63": [8.71, 8.35, 9.28], "O64": [10.08, 4.25, 10.18], "O65": [1.64, 4.99, 6.46], "O66": [6.53, 10.06, 6.5], "O67": [4.14, 8.42, 3.0], "O68": [2.09, 8.86, 9.95], "O69": [10.26, 7.17, 10.86], "O70": [8.84, 4.33, 1.4], "O71": [5.84, 1.65, 9.82], "O72": [10.96, 9.1, 3.27], "O73": [1.96, 2.2, 5.59], "O74": [1.64, 7.04, 2.75], "O75": [5.02, 5.92, 3.86], "O76": [0.81, 6.73, 8.41], "O77": [0.7, 11.24, 0.86], "O78": [10.0, 7.54, 6.67], "O79": [10.16, 10.33, -0.39], "O80": [4.31, 3.11, 3.25], "O81": [2.22, 4.58, 9.08], "O82": [7.4, 7.52, 6.89], "O83": [6.23, 10.66, 1.88], "O84": [4.2, 1.37, 1.28], "O85": [5.68, 8.14, 5.05], "O86": [5.38, 10.52, 8.83], "O87": [10.32, 10.22, 5.98], "O88": [8.74, 9.53, 2.18], "O89": [1.95, 6.81, -0.15], "O90": [0.68, 8.61, 1.0], "Si91": [4.51, 7.39, 4.28], "Si92": [2.3, 8.82, 5.71], "Si93": [6.16, 6.86, 0.78], "Si94": [6.97, 8.68, 5.82], "Si95": [10.39, 0.79, 0.0], "Si96": [8.6, 9.83, 9.92], "Si97": [8.82, 6.91, 10.03], "Si98": [7.32, 9.5, 1.47], "Si99": [8.88, 4.2, 9.13], "Si100": [0.72, 1.46, 9.56], "Si101": [10.81, 3.46, 7.26], "Si102": [5.08, 2.83, 6.51], "Si103": [8.71, 6.62, 7.13], "Si104": [2.44, 3.81, 5.62], "Si105": [7.65, 4.93, 0.45], "Si106": [1.17, 5.21, 8.08], "Si107": [10.91, 8.87, 6.72], "Si108": [6.04, 3.24, 9.4], "Si109": [2.82, 3.57, 2.73], "Ag110": [3.57, 9.97, 3.29]}}, "gap_in_hse06_ev": 4.17, "gap_in_r2scan_ev": 3.25, "levels": [{"charges": "0/−1", "above_valence_edge_in_hse06_ev": 1.85, "below_conduction_edge_in_hse06_ev": 2.32, "above_valence_edge_in_r2scan_ev": 0.85, "notes_on_hse06": ["Here the spin changes on the atoms beside the Ag, and hardly on the Ag itself."]}, {"charges": "−1/−2", "above_valence_edge_in_hse06_ev": 1.71, "below_conduction_edge_in_hse06_ev": 2.46, "above_valence_edge_in_r2scan_ev": 1.26}, {"charges": "−2/−3", "above_valence_edge_in_hse06_ev": 2.33, "below_conduction_edge_in_hse06_ev": 1.84, "above_valence_edge_in_r2scan_ev": 1.86}, {"charges": "0/−2", "above_valence_edge_in_hse06_ev": 1.78, "below_conduction_edge_in_hse06_ev": 2.39, "above_valence_edge_in_r2scan_ev": 1.06}], "vertical_levels": [{"from_charge": "0", "to_charge": "−1", "above_valence_edge_in_hse06_ev": 2.89, "below_conduction_edge_in_hse06_ev": 1.28}, {"from_charge": "−1", "to_charge": "−2", "above_valence_edge_in_hse06_ev": 2.68, "below_conduction_edge_in_hse06_ev": 1.49}, {"from_charge": "−2", "to_charge": "−1", "above_valence_edge_in_hse06_ev": 0.83, "below_conduction_edge_in_hse06_ev": 3.34}, {"from_charge": "−2", "to_charge": "−3", "above_valence_edge_in_hse06_ev": 3.37, "below_conduction_edge_in_hse06_ev": 0.8}, {"from_charge": "−3", "to_charge": "−2", "above_valence_edge_in_hse06_ev": 1.29, "below_conduction_edge_in_hse06_ev": 2.88}], "u_by_charge_in_hse06_ev": {"−2": 0.62}, "states_in_hse06": [{"charge": "0", "unpaired_electrons": 1, "carriers": "on or beside the defect", "lowest_of_the_charges_tried_at_fermi_levels": "below 1.78 eV", "formation_energy_in_r2scan_ev": 7.84, "bonds_of_the_added_Ag": "N at 2.07, O at 2.14, O at 2.44, O at 2.46 Å", "new_bonds_between_anions": ["N29–N30 at 1.33 Å"], "atoms_with_most_spin": [{"atom": "N30", "spin": 0.47, "from_the_added_atom_angstrom": 2.8, "bonds": "N at 1.33, Hf at 2.21, Hf at 2.29 Å"}, {"atom": "N29", "spin": 0.22, "from_the_added_atom_angstrom": 2.1, "bonds": "N at 1.33, Ag at 2.07, Hf at 2.26, Hf at 2.30 Å"}], "other_minima": [{"uncorrected_energy_over_this_in_hse06_ev": 0.79, "unpaired_electrons": 1}, {"uncorrected_energy_over_this_in_hse06_ev": 0.96, "unpaired_electrons": 1, "carriers": "some trapped elsewhere in the film"}, {"uncorrected_energy_over_this_in_hse06_ev": 1.21, "unpaired_electrons": 3, "carriers": "some trapped elsewhere in the film"}, {"uncorrected_energy_over_this_in_hse06_ev": 1.4, "unpaired_electrons": 3}, {"uncorrected_energy_over_this_in_hse06_ev": 1.55, "unpaired_electrons": 3, "carriers": "some trapped elsewhere in the film"}], "unpaired_electrons_tried_in_either_method": [1, 3], "starts": {"HSE06": 7, "r²SCAN": 18}, "largest_force_ev_per_angstrom": 0.024, "relaxed_positions_of_atoms_that_moved_over_0.15_angstrom": {"Hf8": [0.92, 10.05, 2.79], "Hf9": [3.3, 8.28, 0.71], "Hf12": [2.7, 0.36, 5.88], "Hf13": [1.32, 6.35, 4.65], "Hf14": [5.37, 1.43, 3.13], "Hf17": [2.33, 1.16, 0.83], "Hf19": [0.49, 7.86, 10.07], "N23": [1.85, 10.13, 4.69], "N27": [7.52, 10.29, 0.0], "N29": [3.35, 0.58, 3.69], "N30": [2.88, 11.22, 2.58], "N35": [4.72, 7.06, -0.08], "N40": [6.28, 2.97, 7.56], "O44": [6.55, 8.19, 1.62], "O47": [4.44, 1.21, 6.75], "O49": [9.7, 1.86, 0.88], "O51": [1.67, 2.58, 2.41], "O53": [3.97, 9.99, 11.22], "O55": [3.03, 4.53, 1.32], "O57": [11.38, 5.64, 1.4], "O61": [0.83, 7.98, 6.13], "O63": [8.58, 8.39, 9.39], "O66": [6.43, 9.89, 6.56], "O67": [4.01, 8.03, 2.65], "O70": [8.78, 4.21, 1.34], "O74": [1.55, 6.88, 2.84], "O77": [0.93, 11.17, 0.85], "O80": [4.28, 3.27, 3.19], "O82": [7.31, 7.38, 6.76], "O84": [4.28, 1.59, 1.21], "O85": [5.68, 8.12, 4.78], "O86": [5.41, 10.39, 8.97], "O90": [0.93, 8.63, 1.14], "Si91": [4.37, 7.31, 4.09], "Si95": [10.56, 0.75, 0.06], "Si102": [5.05, 2.69, 6.43], "Si109": [2.78, 3.79, 2.71], "Ag110": [4.91, 9.93, 3.92]}}, {"charge": "−1", "unpaired_electrons": 0, "carriers": "on or beside the defect", "formation_energy_in_r2scan_ev": 8.69, "correction_included_in_hse06_ev": -0.01, "bonds_of_the_added_Ag": "N at 1.96, N at 2.02, O at 2.05, O at 2.46 Å", "other_minima": [{"uncorrected_energy_over_this_in_hse06_ev": 0.26, "unpaired_electrons": 2}], "unpaired_electrons_tried_in_either_method": [0, 2], "starts": {"HSE06": 2, "r²SCAN": 26}, "largest_force_ev_per_angstrom": 0.027, "relaxed_positions_of_atoms_that_moved_over_0.15_angstrom": {"Hf4": [0.27, 1.7, 4.26], "Hf5": [-0.36, 7.05, 1.98], "Hf12": [2.85, 0.52, 5.95], "Hf18": [9.86, 4.77, 4.39], "N22": [2.96, 7.68, 5.0], "N23": [1.75, 10.51, 4.63], "N29": [4.07, 0.47, 4.37], "N34": [10.62, 3.19, 5.59], "N35": [4.65, 6.98, -0.02], "N37": [-1.11, 0.37, 3.59], "O57": [11.42, 5.62, 1.41], "O67": [4.09, 7.84, 2.6], "O73": [1.94, 2.37, 5.64], "O74": [1.47, 7.03, 2.73], "O75": [5.05, 5.85, 4.13], "O82": [7.27, 7.37, 6.64], "O85": [5.56, 8.33, 4.74], "Si91": [4.4, 7.32, 4.14], "Si92": [2.16, 9.07, 5.64], "Si94": [6.87, 8.64, 5.67], "Ag110": [4.28, 9.79, 3.23]}}, {"charge": "−2", "unpaired_electrons": 1, "carriers": "on or beside the defect", "lowest_of_the_charges_tried_at_fermi_levels": "above 1.78 eV and below 2.33 eV", "formation_energy_in_r2scan_ev": 9.96, "correction_included_in_hse06_ev": 0.23, "bonds_of_the_added_Ag": "N at 2.04, N at 2.12, O at 2.15 Å", "atoms_with_most_spin": [{"atom": "Ag110", "spin": 0.34}, {"atom": "N30", "spin": 0.31, "from_the_added_atom_angstrom": 2.1, "bonds": "Hf at 2.08, Hf at 2.10, Ag at 2.12, Hf at 2.23 Å"}, {"atom": "N29", "spin": 0.17, "from_the_added_atom_angstrom": 2.0, "bonds": "Hf at 1.95, Hf at 2.01, Ag at 2.04 Å"}], "other_minima": [{"uncorrected_energy_over_this_in_hse06_ev": 0.25, "unpaired_electrons": 1}], "unpaired_electrons_tried_in_either_method": [1], "starts": {"HSE06": 2, "r²SCAN": 16}, "largest_force_ev_per_angstrom": 0.018, "relaxed_positions_of_atoms_that_moved_over_0.15_angstrom": {"Hf4": [0.29, 1.64, 4.29], "Hf5": [-0.38, 7.05, 1.97], "Hf12": [2.94, 0.57, 5.94], "Hf13": [1.35, 6.46, 4.5], "Hf18": [9.91, 4.75, 4.39], "N22": [2.97, 7.73, 4.96], "N23": [1.74, 10.59, 4.62], "N29": [4.24, 0.54, 4.49], "N32": [2.2, 4.57, 4.05], "N34": [10.65, 3.18, 5.61], "N35": [4.67, 6.97, -0.03], "N37": [-1.14, 0.37, 3.59], "N40": [6.34, 3.28, 7.68], "O47": [4.48, 1.54, 7.03], "O50": [5.99, 2.91, 5.19], "O60": [10.66, 3.4, 2.98], "O65": [1.66, 5.16, 6.43], "O67": [4.12, 7.81, 2.58], "O73": [1.97, 2.4, 5.64], "O74": [1.47, 7.07, 2.7], "O75": [5.03, 5.83, 4.12], "O82": [7.33, 7.37, 6.67], "O85": [5.61, 8.23, 4.8], "O90": [0.51, 8.6, 1.0], "Si91": [4.42, 7.34, 4.12], "Si92": [2.18, 9.13, 5.6], "Si94": [6.9, 8.61, 5.69], "Si102": [5.1, 2.99, 6.57], "Si104": [2.48, 3.97, 5.59], "Ag110": [4.28, 9.86, 3.22]}}, {"charge": "−3", "unpaired_electrons": 0, "carriers": "on or beside the defect", "lowest_of_the_charges_tried_at_fermi_levels": "above 2.33 eV", "formation_energy_in_r2scan_ev": 11.82, "correction_included_in_hse06_ev": 0.74, "bonds_of_the_added_Ag": "N at 2.11, N at 2.13, O at 2.47 Å", "unpaired_electrons_tried_in_either_method": [0, 2], "starts": {"HSE06": 1, "r²SCAN": 14}, "largest_force_ev_per_angstrom": 0.038, "relaxed_positions_of_atoms_that_moved_over_0.15_angstrom": {"Hf4": [0.31, 1.57, 4.31], "Hf5": [-0.42, 7.03, 1.97], "Hf9": [3.28, 8.31, 0.71], "Hf12": [3.04, 0.6, 5.96], "Hf13": [1.36, 6.49, 4.48], "Hf18": [9.94, 4.71, 4.38], "N22": [2.97, 7.77, 4.92], "N23": [1.74, 10.64, 4.63], "N29": [4.53, 0.5, 4.74], "N30": [2.6, 10.1, 1.7], "N32": [2.21, 4.59, 4.03], "N34": [10.69, 3.15, 5.61], "N35": [4.7, 6.93, -0.07], "N37": [-1.17, 0.36, 3.6], "N40": [6.36, 3.38, 7.72], "O45": [3.9, 4.1, 6.35], "O47": [4.46, 1.65, 7.15], "O50": [5.99, 3.01, 5.25], "O52": [4.77, 3.96, 9.96], "O54": [8.88, 5.26, 6.09], "O59": [7.92, 1.22, 6.57], "O60": [10.67, 3.37, 2.98], "O61": [0.79, 8.21, 5.98], "O65": [1.64, 5.17, 6.41], "O66": [6.57, 9.86, 6.58], "O67": [4.13, 7.76, 2.53], "O73": [2.04, 2.41, 5.61], "O74": [1.43, 7.11, 2.68], "O75": [5.03, 5.85, 4.12], "O82": [7.35, 7.31, 6.66], "O85": [5.62, 8.21, 4.8], "O90": [0.37, 8.61, 0.97], "Si91": [4.44, 7.37, 4.07], "Si92": [2.19, 9.17, 5.58], "Si94": [6.91, 8.58, 5.69], "Si102": [5.1, 3.07, 6.63], "Si104": [2.49, 3.99, 5.58], "Ag110": [4.04, 10.11, 3.27]}}]}